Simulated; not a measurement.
{"formula": "CsRu(AsO4)2", "space_group": "P-3", "property": "band gap", "method": {"name": "HSE06, without phonons or spin–orbit coupling", "program": "dft", "known_error": "In our one test on a magnet of a 4d or 5d metal HSE06's gap was about 2 eV wider than the measured one, and in 44 magnetic insulators of 3d metals it missed by 0.7 eV on average."}, "notes": ["Whether the gap is direct is judged in the zone of the magnetic cell, which is twice as large as the crystal's primitive cell and folds its bands.", "The remaining notes are on the crystal's structure and ground state.", "r²SCAN can choose the wrong magnetic order, or give one to a crystal that really has none."], "caution": "The crystal's structure or ground state is in some doubt; see the notes after the results.", "structure": {"cell": {"a": 4.966, "c": 9.383}, "sites": [["Cs", "1a", 0, 0, 0], ["Ru", "1b", 0, 0, 0.5], ["As", "2d", "1/3", "2/3", 0.315], ["O", "2d", "1/3", "2/3", 0.1411], ["O", "6g", 0.0261, 0.3285, 0.3794]], "relaxed_in": "r²SCAN", "starting_structure": "a calculated one from the Alexandria database"}, "values": {"band_gap_eV": 2.32, "gap_type": "indirect", "least_direct_gap_eV": 2.36}, "ground_state": {"method": "r²SCAN", "program": "dft", "energy_above_hull_meV_per_atom": 23, "band_gap_eV": 1.09, "magnetic_order": "antiferromagnetic"}, "notes_on_the_results": {"notes": ["The remaining notes are on the crystal's structure and ground state.", "A non-collinear magnetic order, of which none was calculated, is likely to be lower.", "The ground state leaves out spin–orbit coupling, which is strong on Ru, and can change or remove the moments, and with them the order and any gap."]}, "run_times": {"this_property": ["HSE06 single point with band energies (24 atoms, 20 k-points, bands at 7 k-points, spin-polarised): 96 s on 16 vCPUs (Intel Xeon)."]}}